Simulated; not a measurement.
{"material": "amorphous Ni₃₆Ir₂₈Al₂₀P₁₆", "nominal_atomic_percent": {"Al": 20.0, "Ir": 28.0, "Ni": 36.0, "P": 16.0}, "how_its_cells_were_made": "The learned potential PET-MAD-S 1.6 cooled 6 melts of about 100 atoms (starting temperature 2000 to 2200 K) at 22 to 24 K/ps, with its pressure corrected to DFT's, to 45% of their starting temperature, and then to 300 K in a few ps. VASP, in r²SCAN at one k-point, without spin, then relaxed each glass's atoms and volume at 0 K. So fast a quench leaves more disorder than a real glass has, and the composition may really crystallise or unmix.", "cell": "Number 3 of 6. One cell's values scatter about the glass's.", "atoms_in_the_cell": {"Al": 20, "Ir": 28, "Ni": 36, "P": 16}, "structure": {"method": "A learned potential's quench, relaxed in r²SCAN by VASP.", "cubic_cell_side_angstrom": 10.868, "positions_angstrom": {"Al": [[10.54, 10.1, 9.89], [2.15, 9.65, 2.08], [8.31, 5.86, 3.68], [3.62, 4.59, 4.88], [8.78, 6.53, 8.33], [4.46, 6.98, 10.26], [3.44, 2.23, 5.81], [10.02, 0.63, 7.49], [8.59, 10.79, 1.07], [6.04, 0.68, 10.8], [7.32, 1.85, 7.37], [10.39, 4.75, 9.98], [0.59, 6.84, 1.58], [0.19, 0.75, 2.39], [4.07, 7.26, 4.26], [0.36, 6.16, 4.92], [4.11, 3.96, 9.83], [6.91, 3.45, 2.3], [8.72, 7.57, 1.3], [7.23, 5.63, 6.19]], "Ir": [[1.28, 10.35, 7.91], [5.95, 5.0, 3.98], [1.03, 1.31, 5.74], [2.0, 3.08, 3.73], [6.54, 0.87, 2.4], [2.01, 6.07, 9.16], [5.78, 5.48, 8.52], [9.49, 4.52, 5.73], [6.91, 7.99, 7.61], [10.49, 2.9, 0.8], [10.43, 7.21, 10.1], [9.07, 2.17, 3.0], [3.82, 7.73, 1.75], [9.54, 9.06, 7.78], [10.25, 3.09, 7.89], [6.34, 2.8, 9.44], [4.35, 9.54, 10.46], [10.67, 9.35, 1.35], [5.78, 0.97, 5.68], [9.91, 7.78, 3.47], [3.74, 1.58, 10.46], [3.5, 4.34, 7.4], [2.34, 5.69, 3.06], [10.46, 4.73, 2.96], [2.85, 0.57, 3.74], [8.55, 5.03, 0.98], [6.58, 7.74, 4.72], [8.07, 0.32, 9.3]], "Ni": [[6.72, 9.24, 0.98], [4.51, 10.2, 2.0], [1.86, 10.61, 10.79], [9.13, 7.16, 5.91], [4.62, 1.76, 7.91], [7.06, 6.92, 10.38], [0.58, 10.05, 4.18], [4.7, 9.71, 4.41], [6.56, 6.72, 2.04], [0.7, 1.48, 9.72], [9.24, 1.9, 5.7], [5.74, 4.91, 0.43], [5.64, 3.62, 6.35], [0.75, 8.37, 6.12], [1.74, 7.92, 3.86], [7.98, 2.2, 0.49], [2.49, 6.48, 5.99], [3.83, 3.58, 1.58], [7.4, 3.14, 4.91], [0.14, 6.04, 7.37], [1.84, 3.55, 10.35], [1.94, 8.15, 0.03], [4.16, 8.46, 6.47], [2.19, 2.06, 7.97], [8.02, 4.17, 7.86], [1.27, 4.11, 6.05], [3.44, 10.85, 6.52], [2.0, 1.79, 1.4], [8.49, 8.86, 10.2], [8.13, 10.5, 6.08], [4.86, 2.6, 3.8], [9.09, 10.35, 3.46], [2.93, 8.48, 8.63], [2.84, 5.59, 0.58], [4.98, 6.15, 6.12], [5.44, 10.25, 8.1]], "P": [[5.78, 8.63, 2.77], [9.51, 2.01, 9.78], [1.5, 3.99, 1.61], [6.39, 8.94, 9.63], [6.09, 9.57, 6.1], [9.71, 9.2, 5.33], [2.49, 9.5, 5.15], [3.36, 0.03, 8.79], [1.36, 4.1, 8.24], [7.7, 0.95, 4.4], [4.26, 1.48, 1.99], [7.5, 4.7, 9.9], [4.59, 5.54, 2.2], [10.72, 2.92, 4.51], [3.88, 6.71, 7.84], [0.81, 8.01, 8.31]]}}, "density": {"method": "The volume that VASP's r²SCAN gave after the learned potential's quench.", "known_error": "Against 31 measured amorphous metals it was 3% high on average, and its root-mean-square error in a change was 9%.", "g_per_cm3": 11.0}, "resistivity": {"method": "Calculated by the Kubo–Greenwood formula, in r²SCAN without spin, by our plane-wave PAW DFT code, at 500 eV on a shifted 3×3×3 mesh. The formula's delta function is broadened to a half-width of 0.1 eV at 1/e of its height. The conductivity is averaged over the axes. The structure is VASP's relaxed one, with no thermal motion, so the temperature enters only by the Fermi function. Spin–orbit coupling, localisation beyond the cell, and a real sample's impurities, voids and surfaces are left out.", "known_error": "It narrowly missed our bar on 93 measured amorphous metals with under 40% of Mn, Fe and Co. It was about 10% low on average, and the root-mean-square error of the logarithm was 26% (32% among films), against 53% for one constant. By a split made afterwards, the 71 that are based on transition metals give 21% against 28%, with 83% of clearly different pairs in the right order, where our bar is 85%. All ten that measure over 300 µΩ cm came out at 0.4 to 0.7 of that. Only one of the 93 held nitrogen, and none was a boride or phosphide of an early transition metal.", "cautions": ["Some of these results are doubtful; see the notes after them."], "at_300_k_microohm_cm": 195.0, "at_other_broadenings_microohm_cm": {"0.05 eV": 195.0, "0.2 eV": 190.0, "0.4 eV": 180.0}, "notes_on_the_results": {"cautions": ["In this cell, the program found no broadening at which the conductivity is level at 300 K.", "Among the checked alloys that were calculated at 100 to 200 µΩ cm, one constant did as well as this method (22%), so a small difference from another such alloy may not be real."]}}, "density_of_states": {"method": "Our sums over the same levels, in r²SCAN without spin, by our plane-wave PAW DFT code, each broadened by exp(−x²/s²) with s = 0.15 eV, and counting both spins.", "known_error": "It wasn't checked against measurements. A measured Sommerfeld coefficient is larger than the bare one, by the electrons' coupling to vibrations and spins.", "at_the_fermi_level_per_ev_and_atom": 0.51}, "run_times": ["r²SCAN ground state and Kubo–Greenwood sums in our DFT code (100 atoms): 196 s on 16 vCPUs (AMD EPYC)."]}